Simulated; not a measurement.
{"series": "β-Hydride elimination from OiPr in MH2(OiPr), in the gas", "what_changes": "the central atom, M", "about": "These values are gathered from the members' own records, and the series may have further members that aren't given here. A pair of members is compared in the methods that have both. The methods disagree on it if two put it in opposite orders, each by more than any stated margin, and it's otherwise too close to tell if one is within that margin. Signs are counted likewise. A percentage is null where the mean size is within the margin. Agreement between methods doesn't show that they're right.", "quantities": [{"quantity": "the reaction's enthalpy at 298 K, in kJ/mol", "methods_and_checks": ["Single points, in Gaussian bases, on PBE0-D3(BJ) structures, with shared vibrational and spin–orbit terms. CCSD(T) is in a triple-zeta basis, with MP2's correction to quadruple zeta. A member may never have been made. The check that follows covers only the members that are marked as within it. On 16 measured enthalpies of reductive elimination (of H2, CH4, SiH4 or a halogen, mostly from groups 13 and 14), ωB97M-V is off by a mean of 11 kJ/mol (3.7%), and passes the marks that were set beforehand."], "members": [{"member": "BH2(OiPr)", "ωB97M-V": 204.2, "PBE0-D3(BJ)": 210.4, "r²SCAN-D4": 205.7, "ωB97M(2)": 205.1, "CCSD(T)": 205.2}, {"member": "AlH2(OiPr)", "ωB97M-V": 185.8, "PBE0-D3(BJ)": 187.1, "r²SCAN-D4": 188.0, "ωB97M(2)": 185.7, "CCSD(T)": 190.1}, {"member": "GaH2(OiPr)", "ωB97M-V": 110.7, "PBE0-D3(BJ)": 115.8, "r²SCAN-D4": 115.9, "ωB97M(2)": 117.1, "CCSD(T)": 120.2}, {"member": "InH2(OiPr)", "ωB97M-V": 81.7, "PBE0-D3(BJ)": 86.4, "r²SCAN-D4": 88.4, "ωB97M(2)": 88.6, "CCSD(T)": 91.1}, {"member": "PH2(OiPr)", "ωB97M-V": 43.7, "PBE0-D3(BJ)": 44.5, "r²SCAN-D4": 37.9, "ωB97M(2)": 43.6, "CCSD(T)": 43.9}, {"member": "AsH2(OiPr)", "ωB97M-V": 22.8, "PBE0-D3(BJ)": 25.2, "r²SCAN-D4": 19.6, "ωB97M(2)": 25.5, "CCSD(T)": 23.3}, {"member": "SbH2(OiPr)", "ωB97M-V": 46.9, "PBE0-D3(BJ)": 48.9, "r²SCAN-D4": 46.6, "ωB97M(2)": 50.4, "CCSD(T)": 50.3}, {"member": "BiH2(OiPr)", "ωB97M-V": 38.7, "PBE0-D3(BJ)": 42.1, "r²SCAN-D4": 42.1, "ωB97M(2)": 44.2, "CCSD(T)": 43.7}], "agreement": {"margin": 4.0, "all methods": {"on_each_member's_sign": {"agree": 8, "disagree": 0}, "on_each_pair's_order": {"agree": 26, "disagree": 1, "too_close_to_tell": 1}}, "PBE0-D3(BJ) against ωB97M-V": {"on_each_member's_sign": {"agree": 8, "disagree": 0}, "on_each_pair's_order": {"agree": 26, "disagree": 0, "too_close_to_tell": 2}, "mean_difference": 3.24, "mean_absolute_difference_as_percent_of_the_mean_size": 3.5, "mean_absolute_difference_in_changes_between_members_as_percent_of_their_mean_size": 2.9}, "r²SCAN-D4 against ωB97M-V": {"on_each_member's_sign": {"agree": 8, "disagree": 0}, "on_each_pair's_order": {"agree": 26, "disagree": 1, "too_close_to_tell": 1}, "mean_difference": 1.21, "mean_absolute_difference_as_percent_of_the_mean_size": 3.9, "mean_absolute_difference_in_changes_between_members_as_percent_of_their_mean_size": 6.3}, "ωB97M(2) against ωB97M-V": {"on_each_member's_sign": {"agree": 8, "disagree": 0}, "on_each_pair's_order": {"agree": 26, "disagree": 0, "too_close_to_tell": 2}, "mean_difference": 3.21, "mean_absolute_difference_as_percent_of_the_mean_size": 3.6, "mean_absolute_difference_in_changes_between_members_as_percent_of_their_mean_size": 4.3}, "CCSD(T) against ωB97M-V": {"on_each_member's_sign": {"agree": 8, "disagree": 0}, "on_each_pair's_order": {"agree": 26, "disagree": 0, "too_close_to_tell": 2}, "mean_difference": 4.16, "mean_absolute_difference_as_percent_of_the_mean_size": 4.5, "mean_absolute_difference_in_changes_between_members_as_percent_of_their_mean_size": 5.5}}}, {"quantity": "the saddle point's enthalpy over the separate reactants at 298 K, in kJ/mol", "methods_and_checks": ["Single points, in Gaussian bases, on PBE0-D3(BJ) structures, with shared vibrational and spin–orbit terms. CCSD(T) is in a triple-zeta basis, with MP2's correction to quadruple zeta. A member may never have been made. The check that follows covers only the members that are marked as within it. A check on 9 measured activation energies (of β-hydride elimination from alkyls of B, Al and Ga, and of the decay of SiH4, Si2H6 and GeH4) missed its marks, as only 5 gave a saddle in PBE0. With ωB97M-V added for such saddles, 9 of the same cases give one, and ωB97M-V is off by a mean of 10 kJ/mol (6.3%), and most on Si2H6, whose saddle lies under its products. Its changes between like molecules are 83% off, and too few are clear for a verdict."], "members": [{"member": "BH2(OiPr)", "note": "In enthalpy the saddle lies below the separate products, so parting those takes more than this barrier.", "ωB97M-V": 182.5, "PBE0-D3(BJ)": 180.0, "r²SCAN-D4": 172.5, "ωB97M(2)": 187.6, "CCSD(T)": 192.6}, {"member": "AlH2(OiPr)", "note": "In enthalpy the saddle lies below the separate products, so parting those takes more than this barrier.", "ωB97M-V": 126.3, "PBE0-D3(BJ)": 121.3, "r²SCAN-D4": 112.1, "ωB97M(2)": 131.6, "CCSD(T)": 136.3}, {"member": "GaH2(OiPr)", "note": "In enthalpy the saddle lies below the separate products, so parting those takes more than this barrier.", "ωB97M-V": 109.4, "PBE0-D3(BJ)": 104.5, "r²SCAN-D4": 93.6, "ωB97M(2)": 114.3, "CCSD(T)": 115.9}, {"member": "InH2(OiPr)", "ωB97M-V": 93.4, "PBE0-D3(BJ)": 89.8, "r²SCAN-D4": 80.2, "ωB97M(2)": 97.9, "CCSD(T)": 99.8}, {"member": "PH2(OiPr)", "ωB97M-V": 305.6, "PBE0-D3(BJ)": 291.5, "r²SCAN-D4": 285.6, "ωB97M(2)": 309.6, "CCSD(T)": 311.4}, {"member": "AsH2(OiPr)", "ωB97M-V": 268.2, "PBE0-D3(BJ)": 255.4, "r²SCAN-D4": 251.4, "ωB97M(2)": 273.5, "CCSD(T)": 274.1}, {"member": "SbH2(OiPr)", "ωB97M-V": 216.7, "PBE0-D3(BJ)": 204.7, "r²SCAN-D4": 199.8, "ωB97M(2)": 221.1, "CCSD(T)": 220.6}, {"member": "BiH2(OiPr)", "ωB97M-V": 193.6, "PBE0-D3(BJ)": 183.6, "r²SCAN-D4": 179.7, "ωB97M(2)": 198.0, "CCSD(T)": 197.4}], "agreement": {"margin": 4.0, "all methods": {"on_each_member's_sign": {"agree": 8, "disagree": 0}, "on_each_pair's_order": {"agree": 27, "disagree": 0, "too_close_to_tell": 1}}, "PBE0-D3(BJ) against ωB97M-V": {"on_each_member's_sign": {"agree": 8, "disagree": 0}, "on_each_pair's_order": {"agree": 27, "disagree": 0, "too_close_to_tell": 1}, "mean_difference": -8.11, "mean_absolute_difference_as_percent_of_the_mean_size": 4.3, "mean_absolute_difference_in_changes_between_members_as_percent_of_their_mean_size": 6.0}, "r²SCAN-D4 against ωB97M-V": {"on_each_member's_sign": {"agree": 8, "disagree": 0}, "on_each_pair's_order": {"agree": 28, "disagree": 0}, "mean_difference": -15.1, "mean_absolute_difference_as_percent_of_the_mean_size": 8.1, "mean_absolute_difference_in_changes_between_members_as_percent_of_their_mean_size": 3.9}, "ωB97M(2) against ωB97M-V": {"on_each_member's_sign": {"agree": 8, "disagree": 0}, "on_each_pair's_order": {"agree": 28, "disagree": 0}, "mean_difference": 4.74, "mean_absolute_difference_as_percent_of_the_mean_size": 2.5, "mean_absolute_difference_in_changes_between_members_as_percent_of_their_mean_size": 0.6}, "CCSD(T) against ωB97M-V": {"on_each_member's_sign": {"agree": 8, "disagree": 0}, "on_each_pair's_order": {"agree": 28, "disagree": 0}, "mean_difference": 6.55, "mean_absolute_difference_as_percent_of_the_mean_size": 3.5, "mean_absolute_difference_in_changes_between_members_as_percent_of_their_mean_size": 3.0}}}]}